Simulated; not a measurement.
{"material": "amorphous SiO₂/largely crystalline HfO₂ with an oxide layer of 75% Al and 25% Ce", "family": "dipole layers between amorphous silica and largely crystalline hafnia", "design": {"dopant": "Al", "codopant": "Ce", "share": 25}, "added_cations_1e14_per_cm2": {"Al": 5.44, "Ce": 1.81}, "method": "Learned potentials made this structure. NEP89 quenched the two films, and PET-MAD relaxed them, and then, with every mass set to 25 u, melted the middle of the stack at 5000 K, held it at 3200 K for 4.5 ps, cooled it to 1400 K in 9 ps and then to 100 K, and relaxed it. r²SCAN at 500 eV (PAW, Γ point, dipole correction) then relaxed it for up to 12 steps, towards 0.12 eV/Å. Atoms tagged 0 stayed where the potentials put them, and those tagged 2 moved as one body. The undoped stacks' and crystalline oxides' values were calculated beforehand in the DFT code, with the same PAW files. A threshold shift is the vacuum step of a blank, which is the same stack with a layer of HfO₂, less this stack's.", "check_against_measurements": "This method missed its check: for six elements, differences between mean shifts were 0.32 V off, where 0.25 was allowed and predicting no change gives 0.44. That supports a large change's direction, and not its size. The other quantities are unchecked. Measured with Al alone, in other stacks: +40 mV for each 10¹⁴/cm² (Suarez-Segovia et al., IEEE Electron Device Letters), and +0.12 V for 0.56 nm of its oxide (Zheng et al., IEEE Transactions on Electron Devices, 2022). No measured shift was compared for Ce.", "limits": "There is no silicon channel, gate metal or fixed charge, and the layer was put at the interface by hand. The potentials have no explicit long-range electrostatics. PET-MAD's energies favour large dipoles more than r²SCAN's do, so it probably exaggerates differences between layers. The slab's free faces can set its gap. The melt's height is fixed by an assumed volume for each oxide, which the added thickness mostly repeats.", "note": "This is one small glass. Its step scatters from glass to glass by 0.6 to 1.2 V, depending on the layer, so only the mean of many is a prediction. A state's shares are as the DFT code divides it among the atoms, and another division would give other shares.", "zero_of_the_shifts": "The blank only adds HfO₂ to HfO₂, which should shift nothing, yet its vacuum step lies 0.26 ± 0.05 V from that of the stack with no layer, for an unknown cause. So the zero of these shifts is unsure by about that much, and those from the blank were mostly more negative than the measured ones. This layer's mean shift is negative from the blank and positive from the stack with no layer, so the calculation doesn't show which way it moves a threshold.", "threshold_shift_of_all_cells_V": {"mean": -0.021, "standard_error": 0.073, "cells": 122, "mean_from_the_stack_with_no_layer": 0.248}, "r2SCAN": {"vacuum_step_hafnia_less_silica_eV": -1.002, "slab_gap_eV": 1.012, "highest_filled_state_shares": {"O": 0.95, "Si": 0.0, "Hf": 0.05, "Al": 0.0, "Ce": 0.0}, "lowest_empty_state_shares": {"O": 0.03, "Si": 0.0, "Hf": 0.0, "Al": 0.0, "Ce": 0.97}, "threshold_shift_V": -0.694, "largest_force_left_eV_per_angstrom": 0.092, "dopants": {"Al": {"effective_coordination_number": 4.04, "oxygen_bond_angstrom": 1.794, "share_of_its_oxygens_on_Si": 0.23, "share_of_its_oxygens_on_Hf": 0.82}, "Ce": {"effective_coordination_number": 4.39, "oxygen_bond_angstrom": 2.199, "share_of_its_oxygens_on_Si": 0.14, "share_of_its_oxygens_on_Hf": 0.71}}, "Si_O_Si_bridges": 43, "oxygens_on_one_Si": 10, "O_O_bonds": 0}, "structure_from_the_learned_potentials": {"cell_angstrom": [10.5, 10.5, 29.0], "elements": "O O O O O Si Si O O O O O O O Si O O Si O O O Si Si Si Si O O Si O O O Si O Si O O O O O O O Si O O O Si O Si O O Si Si O O Si O Si O O Si Si O O O Si O Si O O Si O Si O O O O Hf Hf O Hf Hf O O O O O O O O Hf O O Hf Hf O Hf O Hf Hf O O O Hf O Hf Hf O Hf O Hf O O O O Hf O Hf Hf O Hf O Hf O Hf O O O O O O O O O O O O O O O Hf Hf Hf O O Al O O Ce Al Al Al O O O O O O Al O O O O O Al Ce", "tags": "000100001100000111100001011101001111100100100110101111101101001110011110211212212211111222212122211111211222112122121222111211122212112221212112111111111111111111111", "positions_angstrom": [[8.595, 2.858, 5.479], [7.49, 2.323, 7.789], [4.572, 2.184, 8.073], [8.715, 9.792, 15.876], [8.938, 7.068, 8.73], [7.246, 3.088, 6.38], [4.482, 1.883, 6.484], [7.182, 4.684, 6.662], [7.627, 2.78, 12.699], [4.759, 10.449, 9.773], [0.291, 10.341, 8.143], [3.583, 8.041, 6.027], [9.866, 8.601, 6.437], [5.073, 6.066, 6.591], [10.054, 2.414, 6.081], [7.603, 7.087, 13.266], [3.743, 4.664, 13.01], [4.792, 1.58, 9.658], [3.476, 2.032, 10.512], [5.875, 2.416, 5.8], [7.478, 7.368, 6.629], [3.532, 6.531, 6.631], [8.811, 2.454, 8.711], [5.183, 9.669, 16.053], [6.568, 6.095, 7.166], [8.932, 4.086, 9.306], [10.157, 9.409, 10.441], [2.363, 1.845, 11.701], [2.935, 6.519, 8.152], [3.073, 5.076, 10.457], [10.207, 0.818, 5.743], [3.209, 9.513, 6.615], [1.743, 3.331, 11.918], [1.131, 7.233, 13.406], [0.778, 8.689, 12.591], [1.223, 0.729, 11.324], [8.993, 1.167, 9.656], [2.65, 5.409, 5.817], [6.499, 6.269, 8.787], [6.208, 1.944, 10.44], [4.184, 0.282, 6.239], [2.167, 3.931, 6.358], [0.689, 5.678, 9.438], [8.343, 9.506, 8.256], [10.048, 2.59, 7.691], [6.018, 7.035, 10.116], [8.128, 6.399, 16.154], [9.527, 10.202, 9.153], [6.212, 5.901, 11.312], [0.786, 3.398, 5.655], [2.522, 4.786, 12.008], [1.086, 9.61, 11.247], [7.636, 0.196, 12.235], [2.495, 9.065, 10.668], [9.549, 5.645, 9.56], [2.064, 4.099, 7.993], [3.773, 9.178, 9.675], [3.906, 9.072, 16.888], [1.741, 9.798, 6.019], [7.649, 6.649, 11.701], [8.673, 8.107, 7.461], [3.147, 9.31, 8.217], [9.007, 5.995, 11.099], [7.236, 7.961, 10.754], [4.306, 1.285, 13.924], [3.262, 2.797, 5.954], [2.335, 5.307, 9.063], [4.654, 7.846, 9.936], [2.938, 1.204, 13.072], [6.794, 1.607, 11.99], [4.601, 6.182, 15.271], [0.245, 10.005, 6.553], [3.984, 2.84, 23.454], [4.886, 2.449, 17.452], [8.995, 7.915, 18.407], [1.543, 2.84, 23.515], [0.859, 1.064, 19.064], [2.692, 4.589, 23.089], [9.192, 8.089, 21.501], [2.624, 6.337, 16.156], [0.104, 6.338, 21.991], [9.233, 9.844, 23.451], [0.821, 2.534, 17.266], [2.47, 8.67, 19.223], [0.718, 10.195, 17.495], [7.737, 9.73, 19.59], [6.313, 4.513, 14.603], [9.232, 2.843, 23.453], [6.791, 2.841, 23.508], [2.691, 1.089, 23.088], [6.472, 1.091, 21.69], [2.925, 4.349, 15.778], [7.938, 4.59, 23.082], [6.529, 6.559, 14.933], [1.542, 9.837, 23.514], [0.105, 2.841, 21.985], [9.195, 1.097, 21.497], [2.923, 2.505, 16.714], [4.31, 8.048, 19.062], [3.596, 6.412, 17.916], [1.481, 6.0, 12.383], [4.911, 2.967, 19.962], [2.691, 8.088, 23.091], [2.468, 4.054, 18.494], [7.612, 9.205, 17.454], [5.354, 6.341, 21.981], [6.468, 4.591, 21.691], [7.939, 8.09, 23.083], [10.254, 7.022, 14.25], [6.996, 2.965, 17.539], [3.944, 1.091, 21.503], [6.357, 7.746, 18.077], [6.792, 6.342, 23.506], [3.985, 9.843, 23.46], [0.66, 8.147, 18.693], [3.943, 8.095, 21.504], [4.799, 1.173, 19.129], [7.941, 1.091, 23.08], [1.22, 1.09, 21.699], [0.107, 9.838, 21.984], [8.689, 4.233, 18.04], [0.422, 4.421, 18.466], [2.847, 1.202, 18.585], [5.354, 2.841, 21.982], [9.212, 4.32, 14.625], [2.365, 0.764, 15.865], [0.237, 2.835, 19.849], [1.218, 4.592, 21.703], [1.544, 6.338, 23.521], [3.987, 6.341, 23.457], [7.727, 6.392, 20.099], [6.792, 9.842, 23.509], [6.008, 0.004, 17.214], [0.438, 6.229, 19.482], [9.189, 4.597, 21.498], [3.94, 4.595, 21.501], [9.233, 6.34, 23.462], [7.763, 2.354, 15.803], [1.22, 8.085, 21.702], [4.235, 4.719, 19.174], [5.353, 9.842, 21.985], [7.633, 6.002, 18.238], [1.482, 7.991, 16.84], [6.47, 8.092, 21.692], [4.409, 4.4, 14.601], [5.426, 1.421, 12.81], [6.299, 8.566, 15.569], [8.832, 9.52, 13.506], [9.737, 5.749, 15.404], [7.761, 3.456, 14.303], [8.096, 8.078, 20.088], [2.352, 7.388, 14.426], [9.289, 1.111, 18.32], [0.127, 9.845, 19.925], [4.687, 10.443, 14.752], [10.017, 0.551, 14.026], [4.987, 6.383, 19.967], [2.209, 9.671, 16.661], [4.286, 2.568, 14.899], [6.954, 1.773, 19.115], [6.052, 4.743, 17.991], [5.09, 9.81, 19.828], [0.534, 5.488, 16.65], [8.313, 0.87, 19.793], [9.93, 1.188, 16.092]]}, "structure_after_r2SCAN": {"cell_angstrom": [10.5, 10.5, 29.0], "elements": "O O O O O Si Si O O O O O O O Si O O Si O O O Si Si Si Si O O Si O O O Si O Si O O O O O O O Si O O O Si O Si O O Si Si O O Si O Si O O Si Si O O O Si O Si O O Si O Si O O O O Hf Hf O Hf Hf O O O O O O O O Hf O O Hf Hf O Hf O Hf Hf O O O Hf O Hf Hf O Hf O Hf O O O O Hf O Hf Hf O Hf O Hf O Hf O O O O O O O O O O O O O O O Hf Hf Hf O O Al O O Ce Al Al Al O O O O O O Al O O O O O Al Ce", "tags": "000100001100000111100001011101001111100100100110101111101101001110011110211212212211111222212122211111211222112122121222111211122212112221212112111111111111111111111", "positions_angstrom": [[8.595, 2.858, 5.479], [7.49, 2.323, 7.789], [4.572, 2.184, 8.073], [8.831, 9.992, 15.634], [8.938, 7.068, 8.73], [7.246, 3.088, 6.38], [4.482, 1.883, 6.484], [7.182, 4.684, 6.662], [7.695, 2.923, 12.544], [4.757, 10.513, 9.791], [0.291, 10.341, 8.143], [3.583, 8.041, 6.027], [9.866, 8.601, 6.437], [5.073, 6.066, 6.591], [10.054, 2.414, 6.081], [7.697, 7.265, 13.169], [3.785, 4.828, 12.916], [4.809, 1.64, 9.634], [3.502, 2.163, 10.456], [5.875, 2.416, 5.8], [7.478, 7.368, 6.629], [3.532, 6.531, 6.631], [8.811, 2.454, 8.711], [5.286, 9.865, 15.834], [6.568, 6.095, 7.166], [8.933, 4.089, 9.306], [10.169, 9.455, 10.454], [2.362, 1.982, 11.604], [2.935, 6.519, 8.152], [3.122, 5.14, 10.424], [10.207, 0.818, 5.743], [3.209, 9.513, 6.615], [1.745, 3.462, 11.878], [1.195, 7.407, 13.292], [0.826, 8.882, 12.557], [1.235, 0.866, 11.184], [8.998, 1.168, 9.653], [2.65, 5.409, 5.817], [6.499, 6.269, 8.787], [6.258, 2.028, 10.326], [4.184, 0.282, 6.239], [2.167, 3.931, 6.358], [0.697, 5.67, 9.433], [8.343, 9.506, 8.256], [10.048, 2.59, 7.691], [6.033, 7.084, 10.09], [8.224, 6.628, 15.997], [9.527, 10.202, 9.153], [6.256, 5.994, 11.321], [0.786, 3.398, 5.655], [2.538, 4.913, 11.956], [1.12, 9.748, 11.19], [7.614, 0.323, 12.185], [2.516, 9.15, 10.658], [9.559, 5.644, 9.543], [2.064, 4.099, 7.993], [3.794, 9.232, 9.668], [4.018, 9.268, 16.673], [1.741, 9.798, 6.019], [7.703, 6.748, 11.63], [8.673, 8.107, 7.461], [3.147, 9.31, 8.217], [9.039, 6.034, 11.077], [7.274, 8.028, 10.66], [4.322, 1.462, 13.769], [3.262, 2.797, 5.954], [2.335, 5.307, 9.063], [4.672, 7.901, 9.933], [2.936, 1.316, 12.96], [6.825, 1.753, 11.883], [4.687, 6.383, 15.121], [0.245, 10.005, 6.553], [4.097, 3.12, 23.193], [5.014, 2.678, 17.216], [9.101, 8.173, 18.193], [1.656, 3.12, 23.254], [0.963, 1.324, 18.817], [2.805, 4.869, 22.828], [9.305, 8.369, 21.239], [2.703, 6.554, 15.988], [0.217, 6.618, 21.729], [9.346, 10.124, 23.19], [0.922, 2.78, 17.032], [2.57, 9.036, 18.92], [0.786, 10.442, 17.252], [7.841, 9.997, 19.342], [6.399, 4.674, 14.486], [9.345, 3.123, 23.192], [6.904, 3.121, 23.246], [2.804, 1.369, 22.827], [6.585, 1.371, 21.428], [3.023, 4.566, 15.629], [8.051, 4.87, 22.821], [6.602, 6.743, 14.805], [1.656, 10.117, 23.252], [0.218, 3.121, 21.723], [9.308, 1.377, 21.236], [3.035, 2.717, 16.525], [4.401, 8.328, 18.84], [3.654, 6.673, 17.748], [1.505, 6.149, 12.287], [5.031, 3.238, 19.708], [2.804, 8.368, 22.829], [2.558, 4.305, 18.294], [7.72, 9.434, 17.233], [5.467, 6.621, 21.719], [6.581, 4.871, 21.43], [8.052, 8.37, 22.821], [10.315, 7.22, 14.127], [7.12, 3.208, 17.309], [4.057, 1.371, 21.242], [6.459, 7.991, 17.84], [6.905, 6.622, 23.245], [4.098, 10.123, 23.199], [0.751, 8.412, 18.491], [4.056, 8.375, 21.242], [4.91, 1.439, 18.901], [8.054, 1.371, 22.819], [1.333, 1.37, 21.438], [0.22, 10.118, 21.723], [8.794, 4.483, 17.82], [0.53, 4.676, 18.274], [2.953, 1.458, 18.355], [5.467, 3.121, 21.72], [9.282, 4.532, 14.441], [2.47, 0.964, 15.683], [0.321, 3.082, 19.596], [1.331, 4.872, 21.442], [1.658, 6.618, 23.26], [4.1, 6.621, 23.196], [7.834, 6.667, 19.902], [6.906, 10.122, 23.247], [6.114, 0.226, 16.967], [0.552, 6.498, 19.271], [9.302, 4.877, 21.237], [4.054, 4.875, 21.239], [9.346, 6.62, 23.201], [7.91, 2.526, 15.595], [1.333, 8.365, 21.44], [4.331, 4.988, 18.962], [5.466, 10.122, 21.724], [7.711, 6.228, 18.064], [1.555, 8.222, 16.641], [6.583, 8.372, 21.43], [4.498, 4.593, 14.476], [5.422, 1.674, 12.648], [6.409, 8.772, 15.339], [8.9, 9.669, 13.404], [9.8, 5.943, 15.252], [7.851, 3.638, 14.124], [8.187, 8.35, 19.86], [2.451, 7.573, 14.257], [9.378, 1.378, 18.045], [0.202, 10.127, 19.67], [4.765, 10.608, 14.531], [10.068, 0.749, 13.799], [5.12, 6.654, 19.71], [2.316, 9.886, 16.51], [4.326, 2.753, 14.732], [7.066, 2.03, 18.878], [6.149, 4.979, 17.77], [5.211, 10.074, 19.577], [0.63, 5.7, 16.447], [8.43, 1.129, 19.537], [10.08, 1.429, 15.859]]}, "run_times": ["melt and quench of 2 cells with the learned potential PET-MAD, 64 runs (165 atoms): 2,062 to 5,563 s each on 4 vCPUs (AMD EPYC, Intel Xeon).", "r²SCAN relaxation, 128 runs (165 atoms): 349 to 7,947 s each on 16 vCPUs (AMD EPYC, Intel Xeon).", "HSE06 single point, 4 runs (165 atoms): 695 to 924 s each on 16 vCPUs (AMD EPYC)."]}